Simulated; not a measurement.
{"step": "IrF6* → IrF5* + F*", "covered_by": "CH3*, 7 in the cell, or 6.4 a nm²", "face": "Ir(211)", "about": "Part of a network of reactions for the thermal atomic layer deposition of Ir on itself. The slab was cut from the crystal at rev-vdW-DF2's lattice (a = 3.859 Å), and is 8.5 Å thick, with its lowest 50% of atoms held. It has (111) terraces three atoms wide, between (100) steps. In rev-vdW-DF2's tests of this slab with Cl, CO and an adatom, a finer k-mesh than the energies' moved an energy of adsorption by up to 0.008 eV (0.4%), a wider cell (where the site was the same) by 0.009 eV (0.5%), and more held layers by 0.02 eV (1.2%), where the percentages are of those energies' mean size.", "method": "Plane-wave PAW DFT in our DFT code. rev-vdW-DF2 made the structures and vibrations, from starts that learned potentials proposed, and r²SCAN+rVV10, optB88-vdW and RPBE are single points on those structures. optB88-vdW is close kin to rev-vdW-DF2, so their agreement shows little. RPBE has no dispersion, so it binds large fragments too weakly, to the slab and to each other. A star marks what is adsorbed. Energies are electronic, with no zero-point energy unless they say so. PET-MAD ran with D3 dispersion. The slab is Ir72, with its lowest 36 atoms held, in a cell of 1.09 nm² by 25 Å, with a dipole correction. Its k-mesh is 2×2 shifted for structures and 3×3 shifted for energies, which are extrapolated from a Gaussian smearing of 0.2 eV. Each energy had a search for lower electronic states. rev-vdW-DF2's also tested for a magnet, and the other methods have spin only where it found one. In a bond or a structure the slab's atoms are marked (s) and the layer's (l), and z is from the slab's highest atom under the layer alone. Atoms count as bonded within 1.22 times the sum of their covalent radii plus 0.1 Å, and hollows of different stacking aren't told apart. Wavenumbers are with the slab held still, so by the reduced mass the stretch of a bond to one of its atoms is too low, by up to about half where that atom is much the lighter. The layer is held still too, so the stretch of a heavy atom's bond to one of its light atoms can be several times too low. The layer's copies are spectators, and whatever the equation names is added to them. Every structure has that same count, which stay whole on the slab but are arranged anew, and its energy is taken against the layer alone, as its own search arranged it, which needn't be the lowest way. What is added can squeeze the spectators into the rest of a small cell, which can cost more than on a wide face at this coverage. Only a metal atom that is added, bare or in a complex, may bond to spectators, and not if one of its ligands is their like. Any other bond to one counts as another species, and so as another step. Whether such a layer would form, or last at a process's temperature, isn't tested here. Each reactant and product is at its lowest found, in a cell of its own with the whole layer. But IrF6* was sought by landing the free molecule, so a lower form may lie behind a barrier. A path may pass through such a form, and the values still count from the given one.", "the_layer_alone_in_rev-vdW-DF2": {"copies_by_their_bonds": {"C to 1 Ir": 5, "C to 2 Ir; H to 1 Ir": 2}}, "search": "The learned potential PET-MAD began 18 scans and 40 guesses with the bonds half made, tried tops in 64 further arrangements of the spectators, and refined the lowest. A further search put DFT's top on the clean face among the spectators. DFT tried only the lowest few paths, and a lower one may exist. Moves between sites, of the spectators too, are taken to be faster than the step.", "known_errors": ["Against 15 barriers of small molecules on Ru, Rh, Ir and NiAl, derived from measurements (three are those of functionals that match molecular beams, one of them RPBE), the mean absolute error was 0.41 eV (46% of the mean size) in rev-vdW-DF2, 0.50 (55%) in r²SCAN+rVV10, 0.35 (39%) in optB88-vdW and 0.16 (18%) in RPBE. On average rev-vdW-DF2 put the 7 from the gas 0.56 eV (77%) too low, the 5 splittings on the surface 0.29 eV (31%) too low and the 3 recombinations 0.28 eV (22%) too high. In rev-vdW-DF2, 29 differences between them of over 0.2 eV (0.87 on average) were 58% off, and 86% had the right sign. So rev-vdW-DF2 missed our pass mark (0.2 eV and 25%, with differences under 50% off and 85% right in sign). RPBE met it. Trends between faces are barely tested. No measured case had a halogen, a precursor or a large ligand, or was on Mo or a silicide.", "In all 26 whole reactions that were checked against tabulated enthalpies (of metal halides, carbonyls and RuO₄), all four methods put the way from the gaseous precursor to the film too far uphill, by a mean 1.6 to 1.9 eV a molecule (47% to 57% of the mean size). Their spread doesn't show this error, and how it's shared among the steps is unknown.", "That check is of clean faces. Among spectators only two values were checked, water's binding among O on Ru and CO's barrier to burning among O on Rh (with 0.44 of a layer, against the measured 0.5), and the mean absolute error was 0.18 eV (20% of the mean size) in rev-vdW-DF2, 0.33 (37%) in r²SCAN+rVV10, 0.18 (21%) in optB88-vdW and 0.27 (30%) in RPBE. These are too few for a pass.", "A lower arrangement may exist. A fragment that is no step's reactant has seldom had such a start.", "Of 161 random states and tops on covered faces, a search twice as long from another seed found one lower by over 0.1 eV for 29 (18%), by 1.12 eV at most, and only a higher one for 25. It found one for 1 of the 2 that had none.", "In 14 random cases with no spin in the narrower cells, VASP's r²SCAN+rVV10 gave the saddles' heights over their two ends within 0.008 eV of this program's on average (1.0% of their mean size), and 0.04 eV at worst."], "outcome": "The top is a saddle that was converged on DFT's forces, with a negative curvature along its mode. DFT relaxations from its two sides gave the structures before and after it. Those could stop at 0.05 eV/Å, so either may be a shelf and no true minimum.", "top_above_the_reactants_eV": {"covered": {"rev-vdW-DF2": 0.3, "r²SCAN+rVV10": 0.27, "optB88-vdW": 0.34, "RPBE": 0.62, "range": "0.35 eV, 92% of their mean size (0.07 eV without RPBE)"}, "clean": {"rev-vdW-DF2": 0.0, "r²SCAN+rVV10": -0.03, "optB88-vdW": -0.01, "RPBE": 0.03}}, "top_above_the_free_molecule_eV": {"covered": {"rev-vdW-DF2": -2.13, "r²SCAN+rVV10": -2.71, "optB88-vdW": -2.38, "RPBE": -0.03, "range": "2.68 eV, 148% of their mean size (0.58 eV without RPBE)", "signs": "too near zero to tell"}, "clean": {"rev-vdW-DF2": -2.92, "r²SCAN+rVV10": -3.5, "optB88-vdW": -3.08, "RPBE": -1.72}}, "rise_of_the_top_from_the_clean_face_eV": {"rev-vdW-DF2": 0.79, "r²SCAN+rVV10": 0.79, "optB88-vdW": 0.7, "RPBE": 1.7, "range": "1.00 eV, 101% of their mean size (0.09 eV without RPBE)", "signs": "agree"}, "entrance": "PET-MAD pressed the molecule through the layer onto the slab and lifted it off in several ways, and DFT relaxed only the highest point of the lowest one or two, with the height of its centre held and springs that keep its bonds from stretching far, which can raise it. A point whose layer then moved by over 0.8 Å is passed over, so the easiest way in may be lower. It lay 4.6 Å from the slab, and at -1.25 eV against the free molecule in rev-vdW-DF2. So no clear barrier over the gas was seen, but the potential may hide one further in. The layer moved by up to 0.5 Å in that relaxation, so a point further in may lie higher.", "rates": {"about": "By transition-state theory, at kT/h over the highest in free energy of the top and the two sides, with no tunnelling, diffusion or count of equivalent paths. Where two fragments meet, a constant is per site, and is to be multiplied by both coverages. The adsorbate's atoms vibrate harmonically on a rigid slab, with imaginary modes and those under 50 cm⁻¹ raised to that, which understates the entropy of what is loosely bound. They leave out the layer's own vibrations and the entropy of its arrangements. The products apart have no energy here, so no rise to them is counted.", "°C": [200, 300, 400], "forward": {"rev-vdW-DF2_zero_point_change_to_the_top_eV": -0.02, "rev-vdW-DF2_prefactor_over_the_top_at_300_°C_per_s": "3.7e+12", "log10_rate_constant_per_s": {"rev-vdW-DF2": [9.5, 10.1, 10.5], "r²SCAN+rVV10": [9.9, 10.4, 10.7], "optB88-vdW": [9.1, 9.7, 10.2], "RPBE": [6.2, 7.3, 8.1], "range": [3.7, 3.1, 2.6], "range_without_RPBE": [0.8, 0.7, 0.5]}}, "from_the_gas": {"about": "Of an ideal gas that is trapped at every collision, and then either leaves or takes this step, on 15 sites a nm². It assumes a free way to where the path begins, which may be a ready hole in the layer, so the real chance may be orders of magnitude lower.", "collisions_per_site_and_s_at_10_Pa": [4600.0, 4200.0, 3900.0], "log10_chance_per_collision_if_the_way_in_is_free": {"rev-vdW-DF2": [0.0, 0.0, 0.0], "r²SCAN+rVV10": [0.0, 0.0, 0.0], "optB88-vdW": [0.0, 0.0, 0.0], "RPBE": [-4.0, -3.9, -3.8], "range": [4.0, 3.9, 3.8], "range_without_RPBE": [0.0, 0.0, 0.0]}}}, "in_rev-vdW-DF2": {"apart": {"IrF6*": "F to 1 Ir (×3)"}, "along_the_path": {"before": {"eV_against_the_top_on_the_structures_mesh": -0.17, "parting_Ir1–F2_Å": 2.1, "bonded": "Ir to 1 Ir; F to 1 Ir (×3)"}, "top": {"eV_against_the_top_on_the_structures_mesh": 0.0, "parting_Ir1–F2_Å": 2.43, "bonded": "Ir to 1 Ir; F to 2 Ir; F to 1 Ir (×2)"}, "after": {"eV_against_the_top_on_the_structures_mesh": -0.28, "parting_Ir1–F2_Å": 3.0, "bonded": "Ir to 1 Ir; F to 2 Ir; F to 1 Ir (×2)"}}, "at_the_top": {"bonds_to_the_slab_Å": {"Ir1–Ir(s)": [2.59], "F2–Ir(s)": [2.14, 2.25], "F4–Ir(s)": [2.09], "F6–Ir(s)": [2.17]}, "own_bonds_Å": {"Ir1–F3": 1.92, "Ir1–F4": 2.08, "Ir1–F5": 1.89, "Ir1–F6": 2.1, "Ir1–F7": 1.9}, "bader_charge_e": -1.59, "bader_charges_e": {"Ir1": 1.77, "F2": -0.59, "F3": -0.56, "F4": -0.59, "F5": -0.49, "F6": -0.6, "F7": -0.52}, "work_function_eV": {"the_layer_alone": 4.62, "with_it": 6.16}, "wavenumbers_cm-1": "133i 45 58 88 112 126 143 184 188 205 218 235 240 348 362 371 387 409 583 592 613", "to_the_nearest_spectators_Å": ["F4–H(l) 2.11", "F6–H(l) 2.21", "F3–H(l) 2.23"], "structure_Å": "Ir1 0.00 0.00 2.40; F2 2.26 0.04 1.50; F3 0.76 -1.69 2.89; F4 -0.92 1.82 1.99; F5 -1.52 -0.08 3.53; F6 -1.38 -1.13 1.30; F7 1.09 1.00 3.59; Ir(s) 0.79 0.33 -0.04; Ir(s) 3.07 -1.46 0.02; Ir(s) -1.24 2.06 -0.06; Ir(s) -1.59 -0.58 -0.79; H(l) -2.10 3.53 2.39; H(l) -3.53 -0.63 1.34; H(l) 1.17 -3.45 1.57"}}, "notes": ["IrF6* is bound differently on the clean face (Ir to 1 Ir; F to 1 Ir (×3)), so the two faces' values are of unlike states.", "Where a top lies below the reactants or the products, the barrier is only the rise to the higher of those."], "doubts": ["Some of these results are doubtful; see the notes after them."], "notes_on_the_results": {"doubts": ["In rev-vdW-DF2 1 of 5 starts of IrF6* on the clean face didn't stay as they were. The lowest of those became IrF5* + F*, 0.66 eV below the given state, which may be short-lived."]}, "run_times": ["a search for a fragment's layers with the learned potential PET-MAD (136 atoms): 8,563 s on 16 vCPUs (AMD EPYC).", "anneals by molecular dynamics, and relaxations with a learned potential, and not DFT (100 atoms): 145 s on one shared H100.", "relaxations with a learned potential, and not DFT (100 atoms): 1 s on one shared H100.", "rev-vdW-DF2 relaxation of a slab in our DFT code, 4 runs (100 atoms): 84 to 189 s each on 16 vCPUs (AMD EPYC).", "rev-vdW-DF2 single point on a slab in our DFT code, with a search for lower electronic states, 3 runs (100 to 107 atoms): 108 to 620 s each on 16 vCPUs (AMD EPYC, Intel Xeon).", "a search for a fragment's poses with the learned potential PET-MAD (79 atoms): 738 s on 16 vCPUs (AMD EPYC).", "a search for a step's saddles with the learned potential PET-MAD, 3 runs (79 to 107 atoms): 611 to 1,306 s each on 16 vCPUs (AMD EPYC, Intel Xeon).", "a search for a fragment's poses among spectators with the learned potential PET-MAD (107 atoms): 1,167 s on 16 vCPUs (Intel Xeon).", "rev-vdW-DF2 search for a saddle and its ends in our DFT code, with the learned potential PET-MAD choosing the steps, 2 runs (107 atoms): 1,208 to 2,816 s each on 16 vCPUs (Intel Xeon).", "r²SCAN+rVV10 single point on a slab in our DFT code, with a search for lower electronic states, 2 runs (100 to 107 atoms): 158 to 303 s each on 16 vCPUs (AMD EPYC).", "optB88-vdW single point on a slab in our DFT code, with a search for lower electronic states, 2 runs (100 to 107 atoms): 57 to 161 s each on 16 vCPUs (AMD EPYC, Intel Xeon).", "RPBE single point on a slab in our DFT code, with a search for lower electronic states, 2 runs (100 to 107 atoms): 42 to 51 s each on 16 vCPUs (AMD EPYC).", "rev-vdW-DF2 force constants of an adsorbate by finite differences in our DFT code, 2 runs (107 atoms): 430 to 545 s each on 16 vCPUs (Intel Xeon)."]}